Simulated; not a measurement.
{"formula": "Cu2WS4", "space_group": "I-42m", "property": "point defect", "of": {"defect": "N on S's site"}, "method": {"name": "r²SCAN+rVV10 supercell at one k-point, searched from several starting structures in PBEsol, corrected for its size, and set against HSE06's band edges", "program": "VASP 6.6.1, with our DFT code for the band edges and the permittivity, and pydefect 0.10.1 for the correction", "known_error": "Twenty-four acceptors' levels were 0.26 eV from measured ones on average, and mostly too deep; formation energies were 0.5 eV off for Schottky and Frenkel pairs, nearly all in halides, and a like calculation of neutral oxygen vacancies was 0.8 eV off."}, "notes": ["Charges from +1 to −1 were calculated, in a supercell of 56 atoms whose images lie 10.8 Å apart. There, at one mean-value k-point, away from Γ, VASP relaxed nine defect structures with PBEsol, and then, with r²SCAN+rVV10, the best at each charge that the defect held. A relaxation stops, often at its first step in the second functional, once it is predicted to gain under 4 meV more in the first or 8 meV in the second, and that gain is counted. One that runs out of steps may have up to 50 meV left. The size correction (after Kumagai and Oba) uses a static permittivity of 5.0 to 7.5 by axis.", "N₂ is taken as no richer than at 1000 K and 1 bar, and all else is at 0 K.", "The remaining notes are on the crystal's structure and ground state.", "r²SCAN+rVV10 puts Cu's and Ag's filled d levels too high, so such a compound's gap is typically 0.6 to 1.1 eV too narrow, and can close."], "caution": "Some of these results are doubtful; see the notes after them.", "structure": {"cell": {"a": 5.393, "c": 10.119}, "sites": [["Cu", "4c", 0, 0.5, 0], ["W", "2a", 0, 0, 0], ["S", "8i", 0.239, 0.239, 0.1274]], "relaxed_in": "r²SCAN+rVV10", "starting_structure": "a measured one from the Crystallography Open Database"}, "values": {"host_band_gap_eV": 2.33, "stable_charges": [0, -1], "transition_levels": [{"charges": "0/-1", "above_valence_band_eV": 0.98, "below_conduction_band_eV": 1.35}], "formation_energy_with_fermi_level_at_valence_band_top_eV": {"+1": 3.09, "0": 2.88, "-1": 3.87}, "formation_energy_with_fermi_level_in_mid_gap_eV": 2.7, "growth_for_these_energies": {"favours_the_defect": "most", "chemical_potentials_from_elements_at_0_K_eV": {"N": -1.03, "S": -0.41}, "in_equilibrium_with": ["the phases into which the crystal would decompose, in its place", "N₂ gas at 1000 K and 1 bar", "solid CuS from our own calculations", "solid Cu₃S₂ (structure by analogy)"]}, "unpaired_electrons": {"0": 1, "-1": 0}}, "ground_state": {"method": "r²SCAN+rVV10", "program": "our DFT code", "energy_above_hull_meV_per_atom": 39, "magnetic_order": "none"}, "repeats": [{"of": "the study of a defect", "report": ["With r²SCAN+rVV10, our DFT code recomputed the charge states that are stable or nearly so, on VASP's structures, with its own PAW files and elemental energies. The conditions of growth, the permittivity and HSE06's shift of the band edges weren't recomputed. Our DFT code's orbitals weren't examined, so VASP's runs decide which states count, and which of them move with a band edge. VASP's values are in brackets. Counting from the valence-band top, it has (0/−1) at 0.98 eV (0.98 eV). The defect's formation energy in mid-gap is 2.75 eV (2.70 eV), and its emission peaks at 1.27 eV (1.27 eV). The band is 0.15 eV wide (0.15 eV) at 300 K. The light is that of the transition that was picked from VASP's levels, and its relaxation is 0.08 eV (0.08 eV).", "VASP finds no donor level, and the states that our DFT code repeated give none.", "The light's figures are only for information in both codes.", "The repeat doesn't remove any doubt that the notes give."], "run_times": {"this_calculation": ["Our DFT code, r²SCAN+rVV10 single point, 6 runs (56 atoms, 1 k-point): from 18 s (charged cell) to 38 s (spin-polarised) on 4 vCPUs (AMD EPYC), summing to 2.5 min.", "pydefect, finite-size charge corrections, 4 runs: 2 to 3 s each on 4 vCPUs (AMD EPYC), summing to 9 s.", "Our DFT code, r²SCAN+rVV10 single point with band energies, 3 runs (7 atoms, 147 k-points): from 7 s (bands at 4 k-points) to 10 s (bands at 18 k-points) on 4 vCPUs (AMD EPYC), summing to 26 s.", "Together these used 12 vCPU-minutes."]}}], "notes_on_the_results": {"notes": ["Aligned by the mean electrostatic potential, HSE06's valence-band top lies 0.50 eV below r²SCAN+rVV10's, and its conduction-band bottom 0.23 eV above r²SCAN+rVV10's, whose gap is 1.60 eV with the supercell's settings. These values leave out spin–orbit coupling, which narrows the ground state's gap by 0.02 eV. Unless it is said below, a deep level stays put while those edges move, so its depth changes by that edge's shift.", "No positive state was found to be stable in the gap (though the crossing (+1/0) lies only 0.21 eV inside the valence band).", "At a charge of −1, it has 1 W at 1.80 Å and 2 Cu at 2.02 Å, where S had 1 W at 2.23 Å and 2 Cu at 2.30 Å, and lies 0.6 Å off the site. At a charge of 0, with one unpaired electron and 54% of the atoms' spin on one N, two Cu and one S, it has 1 W at 1.83 Å and 2 Cu at 1.97 Å, where S had 1 W at 2.23 Å and 2 Cu at 2.30 Å, and lies 0.6 Å off the site.", "These energies put the crystal 39 meV per atom above its competing phases of other formulas, so it is taken as level with them, which narrows the chemical potentials' range or fixes them.", "The following capture's numbers are only for information, and aren't settled, since its level may in truth be shallow. At a charge of 0 the defect can capture an electron from the conduction-band bottom, which frees 1.35 eV. The atoms then move, by 1.0 amu^½ Å in mass-weighted distance, and give 0.08 eV to phonons, so the emission peaks at 1.27 eV. They relax too little within the cell for the phonons' energy to be told from noise, but by a classical estimate the band is 0.15 eV wide at half its height at 300 K. As it came, that energy is 60 meV, for a Huang–Rhys factor of 1.3, which is only for information. The two states' parabolas cross 5.2 eV up, which is the classical barrier to capture without light. Any error in HSE06's gap passes into these energies.", "At a charge of +1, where it isn't stable, the last carriers may be the band's own, which only so small a cell holds near the defect. The depth of the level (0/−1) is nearly all the valence-band top's move to HSE06's and the size correction, so it may in truth be shallow. Only the nearest neighbours are listed, so longer bonds may be left out."]}, "run_times": {"this_property": ["Our DFT code, r²SCAN single point, 2 runs (7 atoms): 7 s (75 k-points) and 10 s (245 k-points) on 4 vCPUs (AMD EPYC).", "Our DFT code, r²SCAN single point with band energies, 3 runs (7 atoms, 75 k-points): from 9 s (bands at 12 k-points) to 14 s (bands at 63 k-points) on 4 vCPUs (AMD EPYC), summing to 34 s.", "Our DFT code, HSE06 single point with band energies (7 atoms, 75 k-points, bands at 5 k-points): 45 s on 16 vCPUs (AMD EPYC).", "Our DFT code, r²SCAN single point with band energies (7 atoms, 147 k-points, bands at 4 k-points): 9 s on 4 vCPUs (AMD EPYC).", "Our DFT code, r²SCAN DFPT Γ-point phonons, permittivity and Born charges with their ground state (7 atoms, 5×5×5 k-mesh, further k-points of its own for the field's response): 22 s on 16 vCPUs (AMD EPYC).", "pydefect, finite-size charge corrections, 16 runs: 2 to 3 s each on 4 vCPUs (AMD EPYC), summing to 35 s.", "Its runs, timed or not, include those on the perfect crystal, and any on an element, but not those behind its hull of competing phases."]}}